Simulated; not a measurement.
{"formula": "KAuSe2", "space_group": "P4/mbm", "property": "phonon spectrum", "method": {"name": "harmonic phonons by finite displacements in r²SCAN+rVV10", "program": "The DFT code for the forces and phonopy 4.13 for the interpolation, with our own scripts for the force constants and sums", "known_error": "In our tests of r²SCAN on insulators without moments, the highest optical frequency at Γ, without any longitudinal shift, was typically 1.3% from the measured one (91 crystals) and the entropy at 298 K 1.2% (62), with nine in ten within about 6 and 4%, but one soft polar mode was 30% too low."}, "notes": ["The force constants are from frozen waves at 6 distinct wavevectors, on a superlattice that is at least 7 Å across.", "The LO–TO splitting is from Born charges and ε∞ found by perturbation theory with r²SCAN.", "The optical frequencies at Γ are without the shift of the longitudinal modes.", "On a superlattice under 10 Å across the displacements may be off by 5% or more, since it has few of the long waves on which they rest.", "The sums over the modes are given whether or not the crystal survives to each temperature, and leave out anharmonicity and thermal expansion.", "An instability between the calculated wavevectors could be missed, as could a weak one to a uniform strain.", "The Debye temperature is that of a Debye spectrum with the same mean frequency, and can lie far from the usual one, which rests on the sound waves.", "The dispersion's lines are in the reciprocal axes of the conventional cell, and run from Γ up to the wave that doubles the primitive cell. A point with * is interpolated, which is least sure for the lowest branches, and can make a real mode imaginary. At ζ = 0 the longitudinal modes have their shift for that direction. On a superlattice under 10 Å across, a low mode with * can be off by half or more, as one was in our test of HfVGe.", "The values leave out spin–orbit coupling."], "caution": "The crystal's structure or ground state is in some doubt; see the notes after the results.", "structure": {"cell": {"a": 7.643, "c": 3.679}, "sites": [["K", "2a", 0, 0, 0], ["Au", "2d", 0, 0.5, 0], ["Se", "4h", 0.155, 0.655, 0.5]], "relaxed_in": "r²SCAN+rVV10", "starting_structure": "a measured one from the Crystallography Open Database"}, "values": {"has_imaginary_modes": false, "highest_frequency_cm-1": 243, "optical_frequencies_at_gamma_cm-1": [24, 36, 36, 83, 84, 87, 90, 94, 94, 114, 114, 145, 145, 178, 178, 195, 198, 223, 226, 227, 227], "highest_longitudinal_frequency_at_gamma_cm-1": 243, "frequencies_at_zone_boundary_cm-1": {"X": [22, 22, 27, 27, 42, 42, 66, 66, 87, 87, 102, 102, 129, 129, 142, 142, 178, 178, 197, 197, 224, 224, 228, 228], "M": [27, 27, 31, 31, 45, 45, 49, 49, 85, 85, 127, 127, 129, 129, 132, 132, 179, 179, 197, 197, 224, 224, 228, 228], "Z": [66, 66, 68, 68, 83, 83, 88, 103, 103, 106, 106, 109, 113, 114, 137, 146, 167, 167, 193, 199, 219, 219, 230, 230], "R": [67, 67, 71, 71, 76, 76, 101, 101, 104, 104, 104, 104, 112, 112, 142, 142, 167, 167, 197, 197, 219, 219, 230, 230], "A": [68, 68, 74, 74, 74, 74, 101, 101, 102, 102, 109, 109, 112, 112, 139, 139, 168, 168, 198, 198, 219, 219, 230, 230]}, "dispersion_cm-1": {"(ζ, 0, 0)": {"ζ = 0": [0, 0, 0, 24, 36, 36, 83, 84, 87, 90, 94, 99, 114, 117, 145, 159, 178, 178, 195, 198, 223, 226, 227, 228], "ζ = 1/8*": [7, 8, 13, 24, 36, 37, 79, 81, 87, 90, 96, 101, 116, 118, 144, 158, 178, 178, 195, 198, 223, 226, 227, 228], "ζ = 1/4*": [14, 16, 25, 25, 35, 38, 73, 76, 86, 89, 98, 102, 121, 121, 142, 154, 178, 178, 196, 198, 223, 225, 227, 228], "ζ = 3/8*": [19, 22, 24, 30, 38, 41, 67, 70, 86, 88, 100, 103, 126, 127, 140, 148, 178, 178, 196, 197, 224, 225, 227, 228], "ζ = 1/2": [22, 22, 27, 27, 42, 42, 66, 66, 87, 87, 102, 102, 129, 129, 142, 142, 178, 178, 197, 197, 224, 224, 228, 228]}, "(ζ, ζ, 0)": {"ζ = 0": [0, 0, 0, 24, 36, 36, 83, 84, 87, 90, 94, 99, 114, 117, 145, 159, 178, 178, 195, 198, 223, 226, 227, 228], "ζ = 1/8*": [9, 10, 19, 24, 36, 37, 75, 79, 87, 90, 101, 101, 117, 118, 144, 156, 178, 178, 196, 198, 223, 226, 227, 228], "ζ = 1/4*": [19, 19, 26, 31, 36, 40, 62, 69, 86, 88, 108, 110, 122, 123, 141, 150, 178, 178, 196, 197, 224, 225, 227, 228], "ζ = 3/8*": [25, 27, 27, 32, 39, 47, 51, 58, 85, 86, 118, 120, 128, 129, 135, 141, 179, 179, 197, 197, 224, 224, 228, 228], "ζ = 1/2": [27, 27, 31, 31, 45, 45, 49, 49, 85, 85, 127, 127, 129, 129, 132, 132, 179, 179, 197, 197, 224, 224, 228, 228]}, "(0, 0, ζ)": {"ζ = 0": [0, 0, 0, 24, 36, 36, 83, 84, 87, 94, 94, 95, 114, 114, 145, 145, 178, 178, 195, 198, 223, 227, 227, 243], "ζ = 1/8*": [18, 18, 38, 38, 47, 53, 80, 88, 93, 93, 102, 102, 111, 111, 140, 140, 180, 180, 192, 194, 226, 226, 226, 242], "ζ = 1/4*": [33, 33, 52, 52, 82, 86, 88, 90, 90, 100, 104, 104, 117, 123, 128, 128, 178, 178, 187, 188, 227, 227, 229, 237], "ζ = 3/8*": [52, 52, 65, 65, 86, 88, 88, 103, 103, 106, 109, 110, 112, 112, 131, 140, 171, 171, 188, 191, 224, 227, 229, 229], "ζ = 1/2": [66, 66, 68, 68, 83, 83, 88, 103, 103, 106, 106, 109, 113, 114, 137, 146, 167, 167, 193, 199, 219, 219, 230, 230]}}, "density_of_states": {"bin_width_cm-1": 20, "percent_of_modes": [1, 6, 9, 10, 12, 17, 10, 2, 7, 10, 1, 16, 0]}, "mean_frequency_cm-1": 127, "mean_frequency_by_element_cm-1": {"K": 108, "Au": 111, "Se": 145}, "debye_temperature_of_the_mean_frequency_K": 244, "widest_gap_cm-1": 20, "branch_groups": [{"branches": 16, "range_cm-1": [0, 159], "kinetic_energy_percent": {"K": 37, "Se": 36, "Au": 27}}, {"branches": 4, "range_cm-1": [167, 199], "kinetic_energy_percent": {"Se": 98}}, {"branches": 4, "range_cm-1": [219, 243], "kinetic_energy_percent": {"Se": 58, "Au": 41}}], "zero_point_energy_meV_per_atom": 23.7, "vibrational_free_energy_meV_per_atom": {"50 K": 22, "100 K": 16, "200 K": -10, "298 K": -47, "600 K": -206, "1000 K": -477}, "vibrational_entropy_J_per_K_mol_atoms": {"50 K": 6.9, "100 K": 17.2, "200 K": 31.9, "298 K": 41.3, "600 K": 58.4, "1000 K": 71.0}, "isochoric_heat_capacity_J_per_K_mol_atoms": {"50 K": 10.9, "100 K": 18.6, "200 K": 23.0, "298 K": 24.0, "600 K": 24.7, "1000 K": 24.9}, "isochoric_specific_heat_at_298_K_J_per_g_K": 0.244, "mean_on_site_force_constant_N_per_m": {"K": 28, "Au": 210, "Se": 117}, "rms_displacement_along_one_axis_at_298_K_Å": {"K": 0.15, "Au": 0.112, "Se": 0.121}, "rms_displacement_along_one_axis_at_0_K_Å": {"K": 0.066, "Au": 0.036, "Se": 0.045}, "rms_displacement_by_axis_at_298_K_Å": {"K": {"c": 0.138, "perpendicular to c": 0.156}, "Au": {"c": 0.093, "perpendicular to c": 0.121}, "Se": {"c": 0.106, "perpendicular to c": 0.127}}}, "measured": ["Measured: highest zone-centre phonon 231 cm⁻¹ (far-infrared absorption)."], "ground_state": {"method": "r²SCAN+rVV10", "program": "dft", "energy_above_hull_meV_per_atom": 0, "magnetic_order": "none"}, "notes_on_the_results": {"notes": ["The zone's boundary is listed only where a wave doubles the cell. The softest mode there has 55% of its kinetic energy on Au and 42% on Se, and moves the atoms mostly along c.", "The remaining notes are on the crystal's structure and ground state.", "Learned potentials relaxed some other structures of this formula and put them higher, and DFT didn't calculate them, so one may still be lower.", "At its size, the gap in r²SCAN+rVV10 is typically 20 to 40% too narrow, by our tests, and can be under half the real one."]}, "run_times": {"this_property": ["r²SCAN+rVV10 single point (8 atoms, 256 k-points): 16 s on 4 vCPUs (AMD EPYC).", "r²SCAN+rVV10 single point, 20 runs: from 15 s (8 atoms, 256 k-points) to 38 s (16 atoms, 128 k-points) on 16 vCPUs (AMD EPYC), summing to 9.0 min.", "r²SCAN DFPT permittivity and Born charges with their ground state (8 atoms, 108 k-points, further k-points of its own for the field's response): 33 s on 16 vCPUs (AMD EPYC).", "phonopy, phonon spectrum and thermal properties from given force constants (8 atoms): 2 s on 4 vCPUs (AMD EPYC).", "phonopy, phonon density of states from given force constants (8 atoms): 2 s on 4 vCPUs (AMD EPYC).", "phonopy, phonon dispersion from given force constants (8 atoms): 2 s on 4 vCPUs (AMD EPYC).", "Together these used 2.6 vCPU-hours."]}}